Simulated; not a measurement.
{"material": "amorphous SiO₂/largely crystalline HfO₂ with an oxide layer of Rb", "family": "dipole layers between amorphous silica and largely crystalline hafnia", "design": {"dopant": "Rb", "codopant": null, "share": 50}, "added_cations_1e14_per_cm2": {"Rb": 7.26}, "method": "Learned potentials made this structure. NEP89 quenched the two films, and PET-MAD relaxed them, and then, with every mass set to 25 u, melted the middle of the stack at 5000 K, held it at 3200 K for 4.5 ps, cooled it to 1400 K in 9 ps and then to 100 K, and relaxed it. r²SCAN at 500 eV (PAW, Γ point, dipole correction) then relaxed it for up to 12 steps, towards 0.12 eV/Å. Atoms tagged 0 stayed where the potentials put them, and those tagged 2 moved as one body. The undoped stacks' and crystalline oxides' values were calculated beforehand in the DFT code, with the same PAW files. A threshold shift is the vacuum step of a blank, which is the same stack with a layer of HfO₂, less this stack's.", "check_against_measurements": "This method missed its check: for six elements, differences between mean shifts were 0.32 V off, where 0.25 was allowed and predicting no change gives 0.44. That supports a large change's direction, and not its size. The other quantities are unchecked. No measured shift was compared for Rb.", "limits": "There is no silicon channel, gate metal or fixed charge, and the layer was put at the interface by hand. The potentials have no explicit long-range electrostatics. PET-MAD's energies favour large dipoles more than r²SCAN's do, so it probably exaggerates differences between layers. The slab's free faces can set its gap. The melt's height is fixed by an assumed volume for each oxide, which the added thickness mostly repeats.", "note": "This is one small glass. Its step scatters from glass to glass by 0.6 to 1.2 V, depending on the layer, so only the mean of many is a prediction. A state's shares are as the DFT code divides it among the atoms, and another division would give other shares.", "zero_of_the_shifts": "The blank only adds HfO₂ to HfO₂, which should shift nothing, yet its vacuum step lies 0.26 ± 0.05 V from that of the stack with no layer, for an unknown cause. So the zero of these shifts is unsure by about that much, and those from the blank were mostly more negative than the measured ones.", "threshold_shift_of_all_cells_V": {"mean": -2.166, "standard_error": 0.126, "cells": 112, "mean_from_the_stack_with_no_layer": -1.906}, "r2SCAN": {"vacuum_step_hafnia_less_silica_eV": 1.382, "slab_gap_eV": 2.845, "highest_filled_state_shares": {"Si": 0.0, "O": 0.95, "Hf": 0.05, "Rb": 0.0}, "lowest_empty_state_shares": {"Si": 0.24, "O": 0.65, "Hf": 0.0, "Rb": 0.11}, "threshold_shift_V": -3.524, "largest_force_left_eV_per_angstrom": 0.23, "dopants": {"Rb": {"effective_coordination_number": 5.02, "oxygen_bond_angstrom": 2.859, "share_of_its_oxygens_on_Si": 0.67, "share_of_its_oxygens_on_Hf": 0.44}}, "Si_O_Si_bridges": 45, "oxygens_on_one_Si": 7, "O_O_bonds": 0}, "structure_from_the_learned_potentials": {"cell_angstrom": [10.5, 10.5, 30.0], "elements": "Si Si O O O Si O Si Si O O Si O O Si O O O O O O Si O O Si Si Si Si O O O Si O O O O Si O Si O O O O O Si O O O Si O O Si O Si O O Si O O O Si O Si O O O O O Si O Si O Hf O Hf O O O O O O O O O Hf Hf Hf Hf O O O O O O O Hf Hf Hf O O O O O Hf Hf O O O O Hf O Hf O O O Hf O Hf Hf O Hf O O Hf O O O O Hf Hf Hf O Hf O O O O O Hf O Hf O O O O O Rb O Rb Rb Rb Rb O Rb Rb Rb", "tags": "110100111011100001001011010000100110001000000011011111000101111100111011111111111121212121222112112221222221222212122122121212212121112121111222111111111111", "positions_angstrom": [[1.498, 8.031, 14.719], [5.659, 7.5, 9.771], [6.332, 1.3, 5.48], [6.073, 3.061, 13.321], [5.314, 8.679, 8.687], [4.929, 1.329, 6.334], [2.795, 10.454, 12.661], [8.525, 5.049, 10.596], [2.089, 7.289, 12.554], [9.841, 3.925, 7.207], [7.637, 4.648, 11.869], [10.265, 10.227, 11.734], [1.455, 3.2, 11.585], [1.359, 10.039, 5.726], [8.41, 9.022, 7.674], [3.289, 8.158, 5.907], [5.456, 6.79, 6.703], [7.957, 4.412, 14.679], [3.045, 9.826, 7.919], [9.927, 9.384, 7.245], [4.492, 6.486, 10.281], [8.284, 3.799, 7.669], [2.121, 1.0, 10.371], [8.648, 6.296, 16.441], [10.483, 0.13, 6.372], [1.751, 0.324, 13.88], [7.74, 1.018, 6.254], [6.879, 6.454, 7.398], [4.402, 2.863, 6.414], [0.426, 1.409, 7.242], [1.73, 5.718, 12.323], [3.821, 6.833, 6.686], [3.861, 0.31, 5.643], [8.708, 6.742, 10.535], [0.827, 7.269, 15.905], [8.003, 7.577, 7.069], [0.567, 2.962, 7.633], [3.082, 6.84, 8.164], [0.921, 2.026, 10.536], [7.867, 2.301, 7.241], [8.279, 9.181, 9.266], [9.19, 0.723, 5.5], [6.716, 6.516, 9.017], [3.444, 5.372, 6.059], [4.472, 10.071, 8.693], [1.948, 3.514, 7.059], [0.2, 0.117, 13.255], [4.072, 10.126, 10.283], [2.856, 9.693, 6.289], [1.832, 9.584, 15.011], [5.979, 5.823, 13.669], [3.384, 5.773, 9.307], [6.569, 8.168, 10.972], [7.994, 4.798, 16.301], [8.104, 3.951, 9.26], [0.556, 2.949, 9.251], [3.469, 4.04, 7.009], [0.715, 7.914, 13.25], [7.447, 10.14, 7.036], [10.049, 1.21, 11.014], [6.787, 4.469, 13.438], [2.876, 8.197, 11.5], [1.148, 4.738, 11.162], [10.073, 4.775, 10.944], [3.98, 4.497, 8.514], [5.157, 0.792, 7.867], [1.985, 5.309, 9.913], [8.901, 9.262, 11.721], [2.557, 9.977, 11.082], [7.414, 4.981, 6.973], [8.188, 8.278, 10.61], [0.927, 9.464, 10.925], [7.475, 6.626, 20.433], [0.241, 7.685, 18.607], [7.575, 1.206, 20.406], [0.684, 2.674, 18.85], [2.019, 1.666, 14.609], [5.905, 2.675, 20.791], [7.582, 7.874, 18.898], [10.356, 5.297, 19.343], [2.404, 7.896, 20.83], [9.329, 2.607, 20.842], [2.377, 9.571, 24.512], [5.858, 7.93, 20.899], [2.375, 2.887, 22.986], [2.478, 3.921, 19.028], [5.874, 8.136, 22.992], [9.282, 9.214, 19.255], [4.125, 6.733, 22.506], [9.334, 0.02, 20.783], [9.376, 9.567, 24.516], [7.624, 9.255, 22.699], [2.374, 1.511, 24.458], [9.374, 7.713, 20.855], [5.778, 5.442, 20.635], [4.127, 0.222, 24.083], [0.033, 6.03, 17.361], [9.294, 3.58, 19.074], [2.375, 6.761, 24.461], [0.625, 9.254, 22.696], [0.628, 6.734, 22.505], [4.659, 0.103, 18.541], [0.625, 4.004, 22.693], [5.875, 2.888, 22.986], [7.626, 0.22, 24.084], [2.373, 4.32, 24.513], [7.623, 6.735, 22.505], [9.312, 4.042, 17.02], [4.124, 1.484, 22.502], [7.626, 5.471, 24.085], [0.628, 1.483, 22.5], [9.375, 2.887, 22.986], [6.591, 4.443, 17.041], [5.876, 4.316, 24.515], [4.218, 5.118, 18.763], [4.125, 5.471, 24.087], [7.626, 1.483, 22.501], [5.892, 9.216, 19.238], [0.626, 5.47, 24.084], [9.376, 6.758, 24.459], [0.698, 1.163, 20.289], [4.126, 4.005, 22.698], [2.315, 5.433, 20.355], [9.375, 8.137, 22.99], [2.407, 0.202, 20.264], [4.128, 9.257, 22.695], [9.375, 1.507, 24.455], [7.829, 4.95, 19.437], [2.376, 8.137, 22.989], [4.122, 1.23, 20.235], [0.626, 0.222, 24.082], [5.872, 0.096, 20.76], [4.102, 6.608, 20.254], [4.144, 2.685, 18.754], [5.875, 9.565, 24.52], [7.63, 10.341, 18.792], [9.376, 4.318, 24.513], [2.411, 2.696, 20.805], [5.934, 3.999, 19.166], [0.122, 0.023, 18.619], [0.784, 6.785, 20.424], [5.876, 1.505, 24.453], [7.626, 4.005, 22.696], [5.872, 6.756, 24.461], [4.518, 7.797, 18.709], [2.855, 7.298, 14.058], [5.704, 1.68, 16.471], [1.68, 4.919, 17.39], [2.406, 9.315, 17.878], [8.668, 7.088, 13.873], [5.201, 8.438, 13.325], [6.901, 1.851, 11.019], [7.557, 2.485, 18.794], [4.469, 6.193, 16.35], [10.398, 1.587, 16.298], [3.45, 3.699, 13.685]]}, "structure_after_r2SCAN": {"cell_angstrom": [10.5, 10.5, 30.0], "elements": "Si Si O O O Si O Si Si O O Si O O Si O O O O O O Si O O Si Si Si Si O O O Si O O O O Si O Si O O O O O Si O O O Si O O Si O Si O O Si O O O Si O Si O O O O O Si O Si O Hf O Hf O O O O O O O O O Hf Hf Hf Hf O O O O O O O Hf Hf Hf O O O O O Hf Hf O O O O Hf O Hf O O O Hf O Hf Hf O Hf O O Hf O O O O Hf Hf Hf O Hf O O O O O Hf O Hf O O O O O Rb O Rb Rb Rb Rb O Rb Rb Rb", "tags": "110100111011100001001011010000100110001000000011011111000101111100111011111111111121212121222112112221222221222212122122121212212121112121111222111111111111", "positions_angstrom": [[1.464, 8.131, 14.66], [5.673, 7.505, 9.79], [6.332, 1.3, 5.48], [5.521, 3.63, 13.279], [5.314, 8.679, 8.687], [4.929, 1.329, 6.334], [2.826, 10.528, 12.642], [8.486, 5.047, 10.604], [2.145, 7.354, 12.535], [9.841, 3.925, 7.207], [7.481, 4.714, 11.795], [10.298, 10.253, 11.707], [1.457, 3.244, 11.594], [1.359, 10.039, 5.726], [8.41, 9.022, 7.674], [3.289, 8.158, 5.907], [5.456, 6.79, 6.703], [7.72, 4.531, 14.552], [3.045, 9.826, 7.919], [9.927, 9.384, 7.245], [4.5, 6.472, 10.268], [8.284, 3.799, 7.669], [2.188, 1.089, 10.37], [8.411, 6.44, 16.307], [10.483, 0.13, 6.372], [1.77, 0.409, 13.858], [7.74, 1.018, 6.254], [6.879, 6.454, 7.398], [4.402, 2.863, 6.414], [0.426, 1.409, 7.242], [1.742, 5.789, 12.305], [3.821, 6.833, 6.686], [3.861, 0.31, 5.643], [8.71, 6.748, 10.514], [0.622, 7.399, 15.744], [8.003, 7.577, 7.069], [0.567, 2.962, 7.633], [3.082, 6.84, 8.164], [0.936, 2.063, 10.554], [7.867, 2.301, 7.241], [8.279, 9.181, 9.266], [9.19, 0.723, 5.5], [6.716, 6.516, 9.017], [3.444, 5.372, 6.059], [4.472, 10.071, 8.693], [1.948, 3.514, 7.059], [0.234, 0.174, 13.216], [4.093, 10.183, 10.269], [2.856, 9.693, 6.289], [1.864, 9.663, 14.968], [6.098, 6.312, 13.507], [3.367, 5.785, 9.319], [6.58, 8.189, 10.966], [7.772, 4.933, 16.17], [8.104, 3.951, 9.26], [0.556, 2.949, 9.251], [3.469, 4.04, 7.009], [0.77, 8.034, 13.144], [7.447, 10.14, 7.036], [10.09, 1.224, 10.983], [6.571, 4.805, 13.342], [2.933, 8.257, 11.468], [1.126, 4.778, 11.194], [10.039, 4.783, 10.997], [3.98, 4.497, 8.514], [5.157, 0.792, 7.867], [1.971, 5.303, 9.91], [8.964, 9.257, 11.697], [2.58, 10.037, 11.076], [7.414, 4.981, 6.973], [8.202, 8.287, 10.616], [0.976, 9.528, 10.871], [7.206, 6.839, 20.3], [-0.028, 7.853, 18.451], [7.301, 1.414, 20.285], [0.418, 2.857, 18.716], [2.014, 1.766, 14.565], [5.626, 2.885, 20.648], [7.284, 8.073, 18.738], [10.146, 5.455, 19.191], [2.12, 8.095, 20.673], [9.058, 2.8, 20.696], [2.101, 9.773, 24.374], [5.592, 8.13, 20.763], [2.099, 3.089, 22.848], [2.21, 4.128, 18.889], [5.598, 8.338, 22.854], [9.003, 9.419, 19.122], [3.849, 6.935, 22.368], [9.054, 0.208, 20.65], [9.1, 9.77, 24.378], [7.348, 9.457, 22.561], [2.098, 1.713, 24.321], [9.098, 7.911, 20.697], [5.512, 5.651, 20.481], [3.851, 0.424, 23.946], [-0.202, 6.194, 17.24], [9.026, 3.767, 18.945], [2.099, 6.964, 24.323], [0.349, 9.457, 22.558], [0.352, 6.936, 22.367], [4.402, 0.334, 18.426], [0.349, 4.207, 22.555], [5.599, 3.09, 22.848], [7.35, 0.423, 23.947], [2.097, 4.522, 24.375], [7.348, 6.937, 22.368], [9.071, 4.171, 16.873], [3.848, 1.686, 22.364], [7.35, 5.673, 23.947], [0.352, 1.685, 22.362], [9.099, 3.089, 22.848], [6.357, 4.612, 16.892], [5.6, 4.518, 24.377], [3.962, 5.355, 18.58], [3.849, 5.673, 23.949], [7.35, 1.685, 22.364], [5.62, 9.444, 19.141], [0.35, 5.673, 23.946], [9.1, 6.96, 24.321], [0.422, 1.364, 20.166], [3.85, 4.207, 22.56], [2.061, 5.644, 20.195], [9.099, 8.339, 22.852], [2.135, 0.42, 20.147], [3.852, 9.46, 22.557], [9.099, 1.709, 24.317], [7.59, 5.164, 19.307], [2.1, 8.34, 22.851], [3.844, 1.455, 20.122], [0.35, 0.424, 23.944], [5.6, 0.308, 20.654], [3.829, 6.818, 20.118], [3.874, 2.908, 18.617], [5.599, 9.767, 24.382], [7.355, 10.554, 18.656], [9.1, 4.52, 24.375], [2.146, 2.91, 20.652], [5.661, 4.215, 19.046], [-0.16, 0.216, 18.48], [0.517, 6.979, 20.297], [5.6, 1.707, 24.315], [7.35, 4.207, 22.558], [5.596, 6.958, 24.323], [4.246, 8.039, 18.598], [2.846, 7.368, 14.062], [5.513, 1.852, 16.451], [1.413, 5.039, 17.178], [2.135, 9.518, 17.816], [8.754, 7.16, 13.802], [5.203, 8.811, 13.315], [5.192, 2.638, 10.874], [7.282, 2.69, 18.664], [4.757, 6.732, 16.344], [10.305, 1.793, 16.204], [3.041, 4.196, 14.535]]}, "run_times": ["melt and quench of 2 cells with the learned potential PET-MAD, 64 runs (156 atoms): 2,021 to 5,232 s each on 4 vCPUs (AMD EPYC, Intel Xeon).", "r²SCAN relaxation, 121 runs (156 atoms): 140 to 1,164 s each on 16 vCPUs (AMD EPYC, Intel Xeon).", "HSE06 single point, 4 runs (156 atoms): 389 to 1,005 s each on 16 vCPUs (AMD EPYC, Intel Xeon)."]}